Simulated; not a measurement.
{"formula": "TlCu(SO4)(OH)", "space_group": "P2_1/m", "property": "one free layer's structure and bands, and the energy to peel it off the crystal", "method": {"name": "r²SCAN+rVV10, with HSE06 for the gap that is marked so", "program": "dft", "known_error": "Layers with moments or a Hubbard U are all but untested against measurement, and in our tests of r²SCAN+rVV10 on others its exfoliation energies lay within the wide scatter of measurements for three crystals and 35% under the one measurement for a fourth, the gaps of 11 monolayers were on average a fifth narrower than tunnelling spectra give on a substrate (which itself narrows them), and the ionisation energies of three dichalcogenides were within 0.15 eV of the usual values on a substrate, so that with the narrow gaps their affinities came out 0.4 to 0.6 eV too large, while wide-gap BN's ionisation energy was 1.5 eV too small. Those tests were all without HSE06."}, "notes": ["The gap is called direct or indirect in the zone of the layer's magnetic cell.", "The layer's other figures leave out spin–orbit coupling.", "The free layer keeps the order of spins that it has within the crystal, and no other was tried.", "The layer was relaxed with about 14 Å of vacuum between its images, keeping its symmetry, and wasn't tested for distortions or unstable vibrations. Its cell is converged to about 0.3% by its stress, with any steps made between relaxations in fixed cells.", "The space group and the ground state are the bulk crystal's, as are the sizes of the errors in the later notes, though their warnings about the method hold for the layer too.", "The remaining notes are on the crystal's structure and ground state.", "Without a U, the gap in r²SCAN+rVV10 of a compound with moments on an open d shell can be several times too narrow.", "r²SCAN+rVV10 can choose the wrong magnetic order, or give one to a crystal that really has none."], "caution": "Some of these results are doubtful; see the notes after them.", "values": {"exfoliation_energy_meV_per_Å2": 25.8, "exfoliation_energy_meV_per_atom": 37, "layer_band_gap_eV": 1.63, "layer_gap_is_direct": true, "layer_valence_top_at": "Γ", "layer_conduction_bottom_at": "Γ", "layer_band_gap_hse06_eV": 4.2, "layer_band_gap_with_spin_orbit_eV": 1.61, "layer_ionisation_energy_eV": 5.66, "layer_electron_affinity_eV": 4.03, "layer_magnetic_order": "antiferromagnetic", "layer_thickness_between_outermost_nuclei_Å": 6.86, "layer_strain_when_freed_percent": {"least": -1.7, "greatest": -0.3}, "layer_spacing_in_the_crystal_Å": 8.73, "shortest_contact_between_layers_Å": 3.07}, "structure": {"free_layer": {"layer_group_in_its_standard_setting": "p2_1/m11", "cell": {"a": 4.43, "b": 11.425, "gamma": 90.0}, "columns": ["element", "x", "y", "height_Å", "moment_within_its_sphere_μB"], "atoms": [["Tl", 0.5036, 0.125, -3.428, 0.0], ["Tl", 0.5036, 0.625, -3.428, 0.0], ["Tl", 0.4965, 0.375, 3.428, 0.0], ["Tl", 0.4965, 0.875, 3.428, 0.0], ["Cu", 0.5, 0.0, 0.0, -0.7], ["Cu", 0.5, 0.25, 0.0, -0.7], ["Cu", 0.5, 0.5, 0.0, 0.7], ["Cu", 0.5, 0.75, 0.0, 0.7], ["H", 0.8841, 0.125, -1.018, 0.0], ["H", 0.8841, 0.625, -1.018, 0.0], ["H", 0.1159, 0.375, 1.018, 0.0], ["H", 0.1159, 0.875, 1.018, 0.0], ["S", 0.97, 0.375, -1.98, 0.0], ["S", 0.97, 0.875, -1.98, 0.0], ["S", 0.03, 0.125, 1.98, 0.0], ["S", 0.03, 0.625, 1.98, 0.0], ["O", 0.7713, 0.375, -3.135, 0.0], ["O", 0.7713, 0.875, -3.135, 0.0], ["O", 0.1561, 0.2681, -1.893, 0.01], ["O", 0.1561, 0.4819, -1.893, -0.01], ["O", 0.1561, 0.7681, -1.893, -0.01], ["O", 0.1561, 0.9819, -1.893, 0.01], ["O", 0.6646, 0.125, -1.017, -0.06], ["O", 0.6646, 0.625, -1.017, 0.06], ["O", 0.7791, 0.375, -0.676, 0.0], ["O", 0.7791, 0.875, -0.676, 0.0], ["O", 0.2209, 0.125, 0.676, -0.1], ["O", 0.2209, 0.625, 0.676, 0.1], ["O", 0.3354, 0.375, 1.017, 0.0], ["O", 0.3354, 0.875, 1.017, 0.0], ["O", 0.8439, 0.0181, 1.893, -0.01], ["O", 0.8439, 0.2319, 1.893, -0.01], ["O", 0.8439, 0.5181, 1.893, 0.01], ["O", 0.8439, 0.7319, 1.893, 0.01], ["O", 0.2287, 0.125, 3.135, 0.0], ["O", 0.2287, 0.625, 3.135, 0.0]], "relaxed_in": "r²SCAN+rVV10"}, "bulk_crystal": {"cell": {"a": 4.442, "b": 5.809, "c": 8.77, "beta": 95.22}, "sites": [["Tl", "2e", 0.114, 0.25, 0.3963], ["Cu", "2a", 0, 0, 0], ["H", "2e", 0.4086, 0.25, 0.1072], ["S", "2e", 0.4864, 0.25, 0.7747], ["O", "2e", 0.1902, 0.25, 0.109], ["O", "2e", 0.6579, 0.25, 0.6396], ["O", "2e", 0.7094, 0.25, 0.9206], ["O", "4f", 0.3039, 0.0396, 0.783]], "relaxed_in": "r²SCAN+rVV10", "starting_structure": "a measured one from the Crystallography Open Database"}}, "ground_state": {"method": "r²SCAN+rVV10", "program": "dft", "energy_above_hull_meV_per_atom": 0, "magnetic_order": "antiferromagnetic", "kind_of_order_is_decided_in_this_method": false}, "notes_on_the_results": {"notes": ["Where the edges lie is less sure than the gap, since other valleys may come close.", "In HSE06, by the DFT code, at the same positions and without spin–orbit coupling, the layer's gap is 4.20 eV. The crystal's gap in HSE06 is 3.89 eV.", "In the DFT code's r²SCAN+rVV10, the layer's gap is 1.61 eV with spin–orbit coupling and 1.63 eV without. The run with the coupling was started with the spins along the layer's normal.", "The cell given is the layer's magnetic one, with 2 times the area of its chemical cell.", "The shortest contact between the crystal's layers is Tl–O, which may be partly a chemical bond, unlike those in the van der Waals crystals of our tests."]}, "run_times": {"this_property": ["r²SCAN+rVV10 single point, 5 runs (36 atoms, spin-polarised): from 25 s (10 k-points, cell with vacuum) to 72 s (40 k-points) on 16 vCPUs (AMD EPYC), summing to 3.4 min.", "r²SCAN+rVV10 relaxation in a fixed cell, 4 runs (36 atoms, 10 k-points, spin-polarised, cell with vacuum): from 34 s (6 steps) to 42 s (9 steps) on 16 vCPUs (AMD EPYC), summing to 2.6 min.", "r²SCAN+rVV10 single point with band energies, 5 runs (36 atoms, spin-polarised, cell with vacuum): from 36 s (8 k-points, bands at 12 k-points) to 1.9 min (10 k-points, bands at 48 k-points) on 16 vCPUs (AMD EPYC), summing to 6.6 min.", "HSE06 single point with band energies (36 atoms, 6 k-points, bands at 3 k-points, spin-polarised, cell with vacuum): 1.9 min on 32 vCPUs (AMD EPYC).", "HSE06 single point with band energies (36 atoms, 20 k-points, bands at 5 k-points, spin-polarised): 2.8 min on 16 vCPUs (AMD EPYC).", "r²SCAN+rVV10+SOC single point with band energies (36 atoms, 8 k-points, bands at 12 k-points, cell with vacuum): 7.5 min on 16 vCPUs (AMD EPYC).", "Together these used 7.1 vCPU-hours."]}}